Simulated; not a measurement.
{"formula": "Ca2FeSbO6", "space_group": "P2_1/m", "property": "effective masses", "method": {"name": "r²SCAN+U without spin–orbit coupling or phonons, as the bare bands' conductivity masses, averaged over each edge's carriers at 300 K", "program": "The DFT code and BoltzTraP2 26.3.1"}, "notes": ["A carrier's mass is the harmonic mean over directions.", "The distance to the next band is the least at one k-point, among the states within 0.1 eV of the edge.", "The moments are held in their order, which a real crystal may have lost at 300 K. Another order, even of nearly the same energy, can halve or double a heavy mass.", "Values are capped at 50 mₑ. A heavier mass is only rough, and the interpolation's noise can make it far too light.", "These masses can depend strongly on the U, and with the same U two codes differed by a quarter in one of our tests. Real carriers in such a crystal may hop as small polarons, which are left out.", "The remaining notes are on the crystal's structure and ground state.", "In our tests on oxides, the gap in r²SCAN with a U missed measured ones by 0.5 eV on average, and was about as often too wide as too narrow.", "r²SCAN+U can choose the wrong magnetic order, or give one to a crystal that really has none."], "caution": "Some of these results are doubtful; see the notes after them.", "values": {"electron_mass_mₑ": "over 50", "electron_masses_by_direction_mₑ": {"along [101]": 27, "at 3° from [10−1]": "over 50", "along b": "over 50"}, "electron_density_of_states_mass_mₑ": 28, "effective_density_of_conduction_states_at_300_K_per_cm3": 3.7e+21, "distance_to_the_next_conduction_band_of_its_spin_eV": 0.0, "hole_mass_mₑ": 2.3, "hole_masses_by_direction_mₑ": {"along b": 0.83, "at 7° from [10−1]": 13, "at 9° from [101]": 31}, "hole_density_of_states_mass_mₑ": 9.1, "effective_density_of_valence_states_at_300_K_per_cm3": 6.9e+20, "distance_to_the_next_valence_band_of_its_spin_eV": 0.0}, "structure": {"cell": {"a": 5.437, "b": 7.712, "c": 5.592, "beta": 90}, "sites": [["Ca", "2e", 0.0167, 0.25, 0.5643], ["Ca", "2e", 0.4956, 0.25, 0.0423], ["Fe", "2a", 0, 0, 0], ["Sb", "2d", 0.5, 0, 0.5], ["O", "2e", 0.6002, 0.25, 0.4686], ["O", "2e", 0.9188, 0.25, 0.9743], ["O", "4f", 0.2087, 0.0474, 0.303], ["O", "4f", 0.3058, 0.0485, 0.7894]], "relaxed_in": "r²SCAN+U (U = 2.5 eV on Fe)", "starting_structure": "a calculated one from the Materials Project"}, "ground_state": {"method": "r²SCAN+U", "program": "dft", "energy_above_hull_meV_per_atom": 19, "magnetic_order": "antiferromagnetic"}, "notes_on_the_results": {"notes": ["Electrons: 27.4 mₑ along [101], 65 at 3° from [10−1] and 190 along b, with a harmonic mean of 52. Their density-of-states mass, with all bands and valleys, is 27.9 mₑ. Two bands of one spin meet at the edge, to within 5 meV.", "The magnetic cell is twice as large as the crystal's primitive cell. That folds the bands, so the next band can be the same one, brought from another wavevector.", "The remaining notes are on the crystal's structure and ground state.", "The crystal lies 19 meV per atom above another structure of this formula, one from the Materials Project in space group P2_1/c."], "on_the_method": {"known_error": "We have no test on magnets or on bands as narrow as its electrons', whose masses depend strongly on the functional and the U, and whose real carriers often hop as small polarons."}}, "run_times": {"this_property": ["r²SCAN+U single point with band energies, 7 runs (40 atoms, 90 k-points, spin-polarised): from 24 s (bands at 1 k-point) to 4.5 min (bands at 320 k-points) on 16 vCPUs (AMD EPYC), summing to 18 min.", "BoltzTraP2, band interpolation and Boltzmann transport (40 atoms, 18 bands, 683 irreducible k-points): 29 s on 4 vCPUs (AMD EPYC).", "Together these used 4.8 vCPU-hours."]}}